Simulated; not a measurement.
{"formula": "Sr6CaH12", "space_group": "R-3", "property": "plasma frequency and Fermi velocity", "method": {"name": "r²SCAN", "program": "The DFT code and BoltzTraP2 26.3.1", "known_error": "In our tests on 28 metals, its plasma frequencies missed the measured ones by 13% in the median and were mostly too high, most of all in the magnets Fe and FeSn, at 1.7 and 2.6 times the measured."}, "notes": ["BoltzTraP2 interpolated the bands from 120 irreducible k-points. The sums over the Fermi surface are at 300 K, without spin–orbit coupling. The plasma frequency is Drude's, unscreened. All electrons are taken to have one mean free path λ, which isn't calculated. Correlations that make electrons heavier are left out.", "These are the figures of the magnetic order that is given, and can change much with that order."], "caution": "The crystal's structure or ground state is in some doubt; see the notes after the results.", "structure": {"cell": {"a": 10.827, "c": 10.088}, "sites": [["Sr", "18f", 0.0522, 0.25, 0.6563], ["Ca", "3a", 0, 0, 0], ["H", "18f", 0.0439, 0.2393, 0.4087], ["H", "18f", 0.045, 0.2148, 0.9042]], "relaxed_in": "r²SCAN", "starting_structure": "a calculated one from the Alexandria database"}, "values": {"plasma_frequency_eV": 1.62, "rms_fermi_velocity_1e5_m_per_s": 2.9, "resistivity_times_mean_free_path_1e-16_ohm_m2": 58.8, "lowest_plasma_frequency_eV": 1.6, "highest_plasma_frequency_eV": 1.63, "resistivity_times_mean_free_path_along_best_axis_1e-16_ohm_m2": 57.9, "resistivity_times_mean_free_path_along_worst_axis_1e-16_ohm_m2": 60.8, "spin_polarisation_of_current_percent": -26}, "ground_state": {"method": "r²SCAN", "program": "dft", "energy_above_hull_meV_per_atom": 60, "magnetic_order": "ferromagnetic"}, "notes_on_the_results": {"notes": ["The plasma frequency is 1.63 eV in the ab plane and 1.60 along c, with a root mean square of 1.62.", "The resistivity times λ is 57.9 × 10⁻¹⁶ Ω m² in the ab plane and 60.8 along c, with a harmonic mean of 58.8.", "The mean plasma frequency is 0.98 eV for the majority spin and 1.29 eV for the minority spin, which add in squares. In these sums the two spins have 0.14 and 0.08 states per eV and atom, with root-mean-square velocities of 2.21 and 3.82 × 10⁵ m/s. With one relaxation time, the current's spin polarisation is 26%, in favour of the minority spin.", "The remaining notes are on the crystal's structure and ground state.", "DFT often gives a metal weak moments that the real one lacks, so this one's may not be real.", "The ground state's Fermi level lies about 0.6 eV above a gap of about 2.3 eV, with 2 electrons between them for every 19 atoms."]}, "run_times": {"this_property": ["r²SCAN single point with band energies, 3 runs (19 atoms, 275 k-points, spin-polarised): from 35 s (bands at 120 k-points) to 67 s (bands at 320 k-points) on 16 vCPUs (Intel Xeon), summing to 2.5 min.", "BoltzTraP2, band interpolation and Boltzmann transport, 2 runs (19 atoms): 2 s (9 bands, 46 irreducible k-points) and 3 s (8 bands, 120 irreducible k-points) on 4 vCPUs (Intel Xeon).", "Together these used 40 vCPU-minutes."]}}